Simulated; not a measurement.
{"series": "Responses to fields and strains: ZrO2 with 2 Ce on cation sites, in a cell of 32 formula units, as a (111) film", "what_changes": "the strain", "about": "These values are gathered from the members' own records, and the series may have further members that aren't given here. A pair of members is compared in the methods that have both. The methods disagree on it if two put it in opposite orders, each by more than any stated margin, and it's otherwise too close to tell if one is within that margin. Signs are counted likewise. A percentage is null where the mean size is within the margin. Agreement between methods doesn't show that they're right.", "quantities": [{"quantity": "the polar phase's static permittivity normal to the film", "methods_and_checks": ["DFT, for one domain at 0 K, from structures that the learned potential PET-MAD proposed. Each functional has its own relaxations. Against measurements, the static permittivity of stress-free cells in r²SCAN+rVV10 had errors of −31 to +145% (8 values) in HfO2 and its alloys and −11 to +27% (6 values) in ZrO2 and its alloys."], "members": [{"member": "-3%", "r²SCAN+rVV10": 27.3, "r²SCAN": 28.4, "PBEsol": 28.9, "LDA": 26.9}, {"member": "-2%", "r²SCAN+rVV10": 26.6, "r²SCAN": 27.6, "PBEsol": 28.1, "LDA": 26.2}, {"member": "-1%", "r²SCAN+rVV10": 26.4, "r²SCAN": 27.3, "PBEsol": 27.9, "LDA": 26.0}, {"member": "0%", "r²SCAN+rVV10": 26.5, "r²SCAN": 27.5, "PBEsol": 28.0, "LDA": 26.1}, {"member": "1%", "r²SCAN+rVV10": 27.0, "r²SCAN": 28.0, "PBEsol": 28.4, "LDA": 26.5}, {"member": "2%", "r²SCAN+rVV10": 28.3, "r²SCAN": 29.6, "PBEsol": 29.8, "LDA": 27.7}, {"member": "3%", "note": "In r²SCAN the polar cell lies 27% of the way from the pure phase to the tetragonal phase, so its piezoelectric constants can be far from an undistorted one's.", "r²SCAN+rVV10": 34.3, "r²SCAN": 40.1, "PBEsol": 36.5, "LDA": 33.3}], "agreement": {"margin": 0.3, "all methods": {"on_each_member's_sign": {"agree": 7, "disagree": 0}, "on_each_pair's_order": {"agree": 16, "disagree": 0, "too_close_to_tell": 5}}, "r²SCAN against r²SCAN+rVV10": {"on_each_member's_sign": {"agree": 7, "disagree": 0}, "on_each_pair's_order": {"agree": 17, "disagree": 0, "too_close_to_tell": 4}, "mean_difference": 1.73, "mean_absolute_difference_as_percent_of_the_mean_size": 6.2, "mean_absolute_difference_in_changes_between_members_as_percent_of_their_mean_size": 55.0}, "PBEsol against r²SCAN+rVV10": {"on_each_member's_sign": {"agree": 7, "disagree": 0}, "on_each_pair's_order": {"agree": 16, "disagree": 0, "too_close_to_tell": 5}, "mean_difference": 1.6, "mean_absolute_difference_as_percent_of_the_mean_size": 5.7, "mean_absolute_difference_in_changes_between_members_as_percent_of_their_mean_size": 9.3}, "LDA against r²SCAN+rVV10": {"on_each_member's_sign": {"agree": 7, "disagree": 0}, "on_each_pair's_order": {"agree": 16, "disagree": 0, "too_close_to_tell": 5}, "mean_difference": -0.529, "mean_absolute_difference_as_percent_of_the_mean_size": 1.9, "mean_absolute_difference_in_changes_between_members_as_percent_of_their_mean_size": 8.2}}}, {"quantity": "the polar phase's e33, in C/m²", "methods_and_checks": ["DFT, for one domain at 0 K, from structures that the learned potential PET-MAD proposed. Each functional has its own relaxations. Signs are for an axis along the polarisation, as counted from the fluorite structure. This quantity wasn't checked against measurements in HfO2 or ZrO2."], "members": [{"member": "-3%", "r²SCAN+rVV10": -2.95, "r²SCAN": -2.6, "PBEsol": -2.84, "LDA": -3.39}, {"member": "-2%", "r²SCAN+rVV10": -2.3, "r²SCAN": -2.0, "PBEsol": -2.17, "LDA": -2.54}, {"member": "-1%", "r²SCAN+rVV10": -1.94, "r²SCAN": -1.69, "PBEsol": -1.82, "LDA": -2.11}, {"member": "0%", "r²SCAN+rVV10": -1.72, "r²SCAN": -1.52, "PBEsol": -1.61, "LDA": -1.84}, {"member": "1%", "r²SCAN+rVV10": -1.62, "r²SCAN": -1.47, "PBEsol": -1.51, "LDA": -1.68}, {"member": "2%", "r²SCAN+rVV10": -1.67, "r²SCAN": -1.61, "PBEsol": -1.56, "LDA": -1.65}, {"member": "3%", "note": "In r²SCAN the polar cell lies 27% of the way from the pure phase to the tetragonal phase, so its piezoelectric constants can be far from an undistorted one's.", "r²SCAN+rVV10": -2.26, "r²SCAN": -2.81, "PBEsol": -2.21, "LDA": -2.03}], "agreement": {"margin": 0.015, "all methods": {"on_each_member's_sign": {"agree": 7, "disagree": 0}, "on_each_pair's_order": {"agree": 16, "disagree": 5}}, "r²SCAN against r²SCAN+rVV10": {"on_each_member's_sign": {"agree": 7, "disagree": 0}, "on_each_pair's_order": {"agree": 18, "disagree": 3}, "mean_difference": 0.109, "mean_absolute_difference_as_percent_of_the_mean_size": 12.9, "mean_absolute_difference_in_changes_between_members_as_percent_of_their_mean_size": 56.6}, "PBEsol against r²SCAN+rVV10": {"on_each_member's_sign": {"agree": 7, "disagree": 0}, "on_each_pair's_order": {"agree": 20, "disagree": 1}, "mean_difference": 0.106, "mean_absolute_difference_as_percent_of_the_mean_size": 5.1, "mean_absolute_difference_in_changes_between_members_as_percent_of_their_mean_size": 4.5}, "LDA against r²SCAN+rVV10": {"on_each_member's_sign": {"agree": 7, "disagree": 0}, "on_each_pair's_order": {"agree": 19, "disagree": 2}, "mean_difference": -0.111, "mean_absolute_difference_as_percent_of_the_mean_size": 8.9, "mean_absolute_difference_in_changes_between_members_as_percent_of_their_mean_size": 45.6}}}, {"quantity": "the polar phase's d33 with its plane clamped, in pm/V", "methods_and_checks": ["DFT, for one domain at 0 K, from structures that the learned potential PET-MAD proposed. Each functional has its own relaxations. Signs are for an axis along the polarisation, as counted from the fluorite structure. This quantity wasn't checked against measurements in HfO2 or ZrO2."], "members": [{"member": "-3%", "r²SCAN+rVV10": -6.5, "r²SCAN": -7.49, "PBEsol": -6.69, "LDA": -6.24}, {"member": "-2%", "r²SCAN+rVV10": -4.53, "r²SCAN": -4.93, "PBEsol": -4.42, "LDA": -4.0}, {"member": "-1%", "r²SCAN+rVV10": -3.57, "r²SCAN": -3.84, "PBEsol": -3.39, "LDA": -3.0}, {"member": "0%", "r²SCAN+rVV10": -2.9, "r²SCAN": -3.14, "PBEsol": -2.68, "LDA": -2.28}, {"member": "1%", "r²SCAN+rVV10": -2.3, "r²SCAN": -2.51, "PBEsol": -2.01, "LDA": -1.59}, {"member": "2%", "r²SCAN+rVV10": -1.44, "r²SCAN": -1.53, "PBEsol": -1.06, "LDA": -0.6}, {"member": "3%", "note": "In r²SCAN the polar cell lies 27% of the way from the pure phase to the tetragonal phase, so its piezoelectric constants can be far from an undistorted one's.", "r²SCAN+rVV10": 1.75, "r²SCAN": 4.46, "PBEsol": 2.75, "LDA": 2.93}], "agreement": {"margin": 0.05, "all methods": {"on_each_member's_sign": {"agree": 7, "disagree": 0}, "on_each_pair's_order": {"agree": 21, "disagree": 0}}, "r²SCAN against r²SCAN+rVV10": {"on_each_member's_sign": {"agree": 7, "disagree": 0}, "on_each_pair's_order": {"agree": 21, "disagree": 0}, "mean_difference": 0.0729, "mean_absolute_difference_as_percent_of_the_mean_size": 21.4, "mean_absolute_difference_in_changes_between_members_as_percent_of_their_mean_size": 36.6}, "PBEsol against r²SCAN+rVV10": {"on_each_member's_sign": {"agree": 7, "disagree": 0}, "on_each_pair's_order": {"agree": 21, "disagree": 0}, "mean_difference": 0.284, "mean_absolute_difference_as_percent_of_the_mean_size": 10.3, "mean_absolute_difference_in_changes_between_members_as_percent_of_their_mean_size": 13.1}, "LDA against r²SCAN+rVV10": {"on_each_member's_sign": {"agree": 7, "disagree": 0}, "on_each_pair's_order": {"agree": 21, "disagree": 0}, "mean_difference": 0.673, "mean_absolute_difference_as_percent_of_the_mean_size": 20.5, "mean_absolute_difference_in_changes_between_members_as_percent_of_their_mean_size": 10.9}}}, {"quantity": "the tetragonal phase's static permittivity normal to the film, with its fourfold axis at about 55° to the film's normal", "methods_and_checks": ["DFT, for one domain at 0 K, from structures that the learned potential PET-MAD proposed. Each functional has its own relaxations. Against measurements, the static permittivity of stress-free cells in r²SCAN+rVV10 had errors of −31 to +145% (8 values) in HfO2 and its alloys and −11 to +27% (6 values) in ZrO2 and its alloys."], "members": [{"member": "-3%", "note": "In every method the tetragonal cell has distorted with the cell's own period, and only 13 to 53% of the Hf and Zr that could have eight bonds keep them. That can halve its permittivity.", "r²SCAN+rVV10": 24.0, "r²SCAN": 19.2, "PBEsol": 25.3, "LDA": 30.2}, {"member": "-2%", "note": "In r²SCAN the tetragonal cell has distorted with the cell's own period, and only 13% of the Hf and Zr that could have eight bonds keep them. That can halve its permittivity. The other methods are in a less distorted form.", "r²SCAN+rVV10": 62.2, "r²SCAN": 20.6, "PBEsol": 66.2, "LDA": 47.2}, {"member": "-1%", "r²SCAN+rVV10": 59.8, "r²SCAN": 77.1, "PBEsol": 61.6, "LDA": 43.4}, {"member": "0%", "r²SCAN+rVV10": 48.3, "r²SCAN": 56.0, "PBEsol": 50.1, "LDA": 39.2}, {"member": "1%", "r²SCAN+rVV10": 38.9, "r²SCAN": 41.5, "PBEsol": 40.4, "LDA": 34.8}, {"member": "2%", "note": "In r²SCAN and PBEsol the tetragonal cell has distorted with the cell's own period, and only 33% of the Hf and Zr that could have eight bonds keep them. That can halve its permittivity. The other methods are in a less distorted form. The tetragonal phase's ions don't respond linearly to fields of ±1 MV/cm in r²SCAN+rVV10, so its linear values may hold only for much smaller ones.", "r²SCAN+rVV10": 32.9, "r²SCAN": 50.9, "PBEsol": 40.2, "LDA": 30.6}, {"member": "3%", "note": "In every method the tetragonal cell has distorted with the cell's own period, and only 7 to 13% of the Hf and Zr that could have eight bonds keep them. That can halve its permittivity.", "r²SCAN+rVV10": 26.7, "r²SCAN": 27.9, "PBEsol": 28.1, "LDA": 26.1}], "agreement": {"margin": 0.4, "all methods": {"on_each_member's_sign": {"agree": 7, "disagree": 0}, "on_each_pair's_order": {"agree": 13, "disagree": 7, "too_close_to_tell": 1}}, "r²SCAN against r²SCAN+rVV10": {"on_each_member's_sign": {"agree": 7, "disagree": 0}, "on_each_pair's_order": {"agree": 15, "disagree": 6}, "mean_difference": 0.0571, "mean_absolute_difference_as_percent_of_the_mean_size": 31.8, "mean_absolute_difference_in_changes_between_members_as_percent_of_their_mean_size": 117.0}, "PBEsol against r²SCAN+rVV10": {"on_each_member's_sign": {"agree": 7, "disagree": 0}, "on_each_pair's_order": {"agree": 20, "disagree": 0, "too_close_to_tell": 1}, "mean_difference": 2.73, "mean_absolute_difference_as_percent_of_the_mean_size": 6.5, "mean_absolute_difference_in_changes_between_members_as_percent_of_their_mean_size": 12.0}, "LDA against r²SCAN+rVV10": {"on_each_member's_sign": {"agree": 7, "disagree": 0}, "on_each_pair's_order": {"agree": 19, "disagree": 1, "too_close_to_tell": 1}, "mean_difference": -5.9, "mean_absolute_difference_as_percent_of_the_mean_size": 18.3, "mean_absolute_difference_in_changes_between_members_as_percent_of_their_mean_size": 52.7}}}, {"quantity": "the monoclinic phase's static permittivity normal to the film, with its long axis (when stress-free) at about 55° to the film's normal, its twofold axis at about 55° to the film's normal and the normal within its obtuse angle", "methods_and_checks": ["DFT, for one domain at 0 K, from structures that the learned potential PET-MAD proposed. Each functional has its own relaxations. Against measurements, the static permittivity of stress-free cells in r²SCAN+rVV10 had errors of −31 to +145% (8 values) in HfO2 and its alloys and −11 to +27% (6 values) in ZrO2 and its alloys."], "members": [{"member": "1%", "r²SCAN+rVV10": 23.8, "r²SCAN": 24.1, "PBEsol": 24.4, "LDA": 22.9}, {"member": "2%", "r²SCAN+rVV10": 23.2, "r²SCAN": 23.6, "PBEsol": 23.9, "LDA": 22.5}, {"member": "3%", "r²SCAN+rVV10": 22.8, "r²SCAN": 23.2, "PBEsol": 23.6, "LDA": 22.2}], "agreement": {"margin": 0.2, "all methods": {"on_each_member's_sign": {"agree": 3, "disagree": 0}, "on_each_pair's_order": {"agree": 3, "disagree": 0}}, "r²SCAN against r²SCAN+rVV10": {"on_each_member's_sign": {"agree": 3, "disagree": 0}, "on_each_pair's_order": {"agree": 3, "disagree": 0}, "mean_difference": 0.367, "mean_absolute_difference_as_percent_of_the_mean_size": 1.6, "mean_absolute_difference_in_changes_between_members_as_percent_of_their_mean_size": 10.0}, "PBEsol against r²SCAN+rVV10": {"on_each_member's_sign": {"agree": 3, "disagree": 0}, "on_each_pair's_order": {"agree": 3, "disagree": 0}, "mean_difference": 0.7, "mean_absolute_difference_as_percent_of_the_mean_size": 3.0, "mean_absolute_difference_in_changes_between_members_as_percent_of_their_mean_size": 20.0}, "LDA against r²SCAN+rVV10": {"on_each_member's_sign": {"agree": 3, "disagree": 0}, "on_each_pair's_order": {"agree": 3, "disagree": 0}, "mean_difference": -0.733, "mean_absolute_difference_as_percent_of_the_mean_size": 3.2, "mean_absolute_difference_in_changes_between_members_as_percent_of_their_mean_size": 30.0}}}]}